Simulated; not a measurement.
{"formula": "GaVO4", "space_group": "Pnc2", "property": "relaxed structure and formation energy", "method": {"name": "r²SCAN", "program": "dft", "known_error": "On oxides and halides in our tests, it missed measured formation enthalpies by 0.07 eV per atom and volumes by 1% on average. Its competing phases and elements may have used any of our builds. Put on one zero, their energies agreed within 0.13 meV per atom in nine of ten, but about one magnetic run in fifty ended in another state."}, "notes": ["A learned potential took the relaxation's first steps, and DFT finished it. No distortion of lower symmetry was looked for, except any that an order of spins or orbitals brings, so the crystal may be unstable against one.", "The hull is built from a list of measured and predicted phases of these elements, in the same method. Most of those were relaxed by a learned potential and then loosely by DFT, which in a few left the potential's cell as it was.", "In our tests the cohesive energies of 22 transition metals missed by 0.4 eV per atom on average, and a compound carries its elements' errors in proportion.", "A label such as O1 counts that element's sites, in the structure's order.", "The formation energy is relative to α-Ga, bcc V and O₂ molecules.", "In our tests on thirteen oxides of pentavalent V, the gap in r²SCAN was from 13% narrower than the measured one to 30% wider, and more often wider."], "values": {"formation_energy_eV_per_atom": -2.288, "energy_above_hull_meV_per_atom": 43, "cohesive_energy_eV_per_atom": 5.43, "band_gap_eV": 2.31, "gap_is_direct": false, "least_direct_gap_eV": 2.37, "density_g_per_cm3": 5.24, "volume_Å3_per_atom": 9.76, "magnetic_order": "none", "dimensions_of_bonding": 3, "is_polar": true, "nearest_neighbours_Å": {"V–O": 1.71, "Ga–O": 1.95}, "neighbours": {"Ga": "6 O (2 at 1.95, 2 at 1.97 and 2 at 2.02 Å) [GaO₆ octahedron, angles 79 to 102°]", "V": "6 O (2 at 1.71, 2 at 1.83 and 2 at 2.19 Å) [VO₆ octahedron, uneven bonds, angles 74 to 106°]", "O1": "1 V at 1.83 Å and 2 Ga at 1.97 and 2.02 Å", "O2": "2 V at 1.71 and 2.19 Å and 1 Ga at 1.95 Å"}, "shortest_distances_of_other_pairs_Å": {"Ga–V": 3.1, "Ga–Ga": 3.55, "V–V": 3.55}, "lowest_mixture_of_other_formulas": [{"formula": "GaV3O9", "space_group": "C2/c", "share_of_atoms": 0.722, "formation_energy_eV_per_atom": -2.405, "structure_is_from": "Alexandria"}, {"formula": "Ga2O3", "space_group": "C2/m", "share_of_atoms": 0.278, "formation_energy_eV_per_atom": -2.087, "structure_is_from": "the Materials Project"}], "energy_above_that_mixture_meV_per_atom": 28}, "structure": {"cell": {"a": 4.766, "b": 4.408, "c": 5.573}, "sites": [["Ga", "2a", 0, 0, 0], ["V", "2b", 0.5, 0, 0.3549], ["O", "4c", 0.1861, 0.2186, 0.2766], ["O", "4c", 0.3393, 0.7435, 0.5409]], "relaxed_in": "r²SCAN", "before_relaxation": {"source": "a calculated one from the Alexandria database", "space_group": "Pnc2", "cell": {"a": 4.863, "b": 4.471, "c": 5.619}, "sites": [["Ga", "2a", 0, 0, 0], ["V", "2b", 0.5, 0, 0.3489], ["O", "4c", 0.1847, 0.2183, 0.2777], ["O", "4c", 0.3403, 0.7409, 0.5425]]}}, "notes_on_the_results": {"notes": ["Through its 6 O, Ga shares edges with 2 V, and corners with 4 Ga (Ga–O–Ga 126°) and 4 V. Through its 6 O, V shares edges with 2 Ga, and corners with 4 Ga and 4 V (V–O–V 131°).", "The crystal lies 43 meV per atom above another structure of this formula, one built by analogy with a form of InVO₄, in space group Cmcm. That structure has a formation energy of −2.331 eV per atom and 11.4 Å³ per atom, and is listed with 12 atoms in its primitive cell. On its own mesh of k-points, that structure's gap is 3.6 eV in r²SCAN.", "No moments survive from a start with parallel spins.", "The band gap is indirect, from a point near k = (0.17, 0, 0) to a point near k = (0, 0, 0.42). The least direct gap lies at a point near k = (0.2, 0.29, 0). Here k is in the reciprocal axes of the conventional cell."]}, "run_times": {"relaxation_and_ground_state": ["The learned potential PET-OMat, first guess at the structure, which DFT may not use (12 atoms): 13 s on 4 vCPUs (AMD EPYC).", "r²SCAN single point, 2 runs (12 atoms): 11 s (72 k-points, spin-polarised) and 19 s (336 k-points) on 4 vCPUs (AMD EPYC).", "r²SCAN relaxation (12 atoms, 72 k-points, 7 steps): 14 s on 4 vCPUs (AMD EPYC).", "r²SCAN single point with band energies, 3 runs (12 atoms, 72 k-points): from 14 s (bands at 32 k-points) to 15 s (bands at 55 k-points) on 4 vCPUs (AMD EPYC), summing to 44 s.", "Together these used 6.7 vCPU-minutes."]}}